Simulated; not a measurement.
{"formula": "AgGeTeO6", "space_group": "C2/c", "property": "phonon spectrum", "method": {"name": "harmonic phonons by finite displacements in r²SCAN", "program": "The DFT code for the forces and phonopy 4.13 for the interpolation, with our own scripts for the force constants and sums", "known_error": "In our tests of r²SCAN on magnetic insulators, mostly with a U, the highest optical frequency at Γ, without any longitudinal shift, was typically 1% from the measured one and at worst 35% (17 crystals), and the entropy, which lacks the spins' part, up to 22% too low (4)."}, "notes": ["The force constants are from frozen waves at 6 distinct wavevectors, on a superlattice that is at least 10 Å across.", "The LO–TO splitting is from Born charges and ε∞ found by perturbation theory with PBEsol+U, on the crystal as relaxed in PBEsol+U, with a U of 5 eV on Ag, so the longitudinal modes and the highest frequency are less sure than the rest.", "The optical frequencies at Γ are without the shift of the longitudinal modes.", "The sums over the modes are given whether or not the crystal survives to each temperature, and leave out anharmonicity, thermal expansion and the spins' part.", "An instability between the calculated wavevectors could be missed, as could a weak one to a uniform strain.", "The Debye temperature is that of a Debye spectrum with the same mean frequency, and can lie far from the usual one, which rests on the sound waves.", "The dispersion's lines are in the reciprocal axes of the conventional cell, and run from Γ up to the wave that doubles the primitive cell. A point with * is interpolated, which is least sure for the lowest branches, and can make a real mode imaginary. At ζ = 0 the longitudinal modes have their shift for that direction.", "Wavevectors q are in the reciprocal axes of the conventional cell. After ≡ comes the shortest equivalent one.", "The values leave out spin–orbit coupling.", "The remaining notes are on the crystal's structure and ground state.", "r²SCAN can choose the wrong magnetic order, or give one to a crystal that really has none."], "caution": "The crystal's structure or ground state is in some doubt; see the notes after the results.", "values": {"has_imaginary_modes": false, "highest_frequency_cm-1": 722, "optical_frequencies_at_gamma_cm-1": [54, 67, 95, 100, 118, 144, 156, 162, 164, 168, 182, 228, 236, 241, 246, 294, 294, 324, 325, 328, 335, 338, 339, 339, 341, 342, 352, 462, 466, 477, 481, 530, 542, 542, 547, 550, 563, 589, 592, 606, 609, 647, 658, 660, 665, 684, 698, 700, 703, 714, 715], "highest_longitudinal_frequency_at_gamma_cm-1": 721, "frequencies_at_zone_boundary_cm-1": {"q = (0, 0, 1/2)": [33, 33, 39, 39, 78, 78, 105, 105, 157, 157, 160, 160, 180, 180, 234, 234, 242, 242, 295, 295, 325, 325, 332, 332, 339, 339, 342, 342, 346, 346, 463, 463, 480, 480, 537, 537, 544, 544, 575, 575, 590, 590, 608, 608, 662, 662, 665, 665, 693, 693, 699, 699, 715, 715], "q = (1/2, 1/2, 1/2)": [79, 88, 94, 95, 100, 103, 123, 127, 147, 162, 164, 166, 206, 209, 220, 230, 249, 250, 266, 273, 285, 286, 304, 309, 314, 319, 362, 370, 391, 394, 478, 478, 505, 505, 513, 521, 552, 553, 587, 594, 598, 606, 625, 626, 637, 640, 668, 670, 696, 699, 706, 711, 711, 714], "q = (1, 0, 0) ≡ (0, 1, 0)": [79, 85, 92, 93, 106, 114, 117, 135, 137, 146, 157, 181, 220, 220, 230, 236, 238, 239, 273, 280, 282, 288, 297, 305, 319, 325, 346, 352, 377, 397, 480, 484, 494, 514, 514, 536, 538, 554, 584, 596, 608, 611, 619, 627, 643, 647, 668, 674, 687, 691, 706, 706, 712, 718], "q = (1/2, 1/2, 0)": [81, 84, 89, 92, 98, 117, 118, 132, 142, 150, 162, 180, 203, 211, 224, 233, 246, 248, 266, 273, 283, 293, 297, 305, 316, 322, 361, 373, 389, 397, 475, 480, 496, 504, 513, 533, 547, 553, 586, 588, 595, 610, 625, 626, 632, 641, 660, 677, 698, 699, 709, 709, 711, 714], "q = (1, 0, 1/2) ≡ (0, 1, 1/2)": [84, 84, 97, 97, 107, 107, 118, 118, 150, 150, 166, 166, 221, 221, 230, 230, 241, 241, 280, 280, 282, 282, 306, 306, 319, 319, 350, 350, 388, 388, 477, 477, 506, 506, 529, 529, 543, 543, 587, 587, 616, 616, 618, 618, 648, 648, 672, 672, 687, 687, 703, 703, 717, 717]}, "dispersion_cm-1": {"(ζ, 0, 0)": {"ζ = 0": [0, 0, 0, 54, 67, 95, 100, 118, 144, 156, 162, 164, 172, 182, 228, 236, 241, 246, 294, 294, 325, 328, 335, 338, 338, 339, 341, 342, 349, 352, 462, 466, 477, 489, 530, 542, 547, 548, 563, 589, 589, 606, 609, 622, 650, 658, 660, 665, 684, 698, 700, 703, 715, 719], "ζ = 1/2*": [85, 85, 90, 100, 111, 124, 127, 128, 144, 146, 165, 171, 192, 207, 220, 231, 243, 243, 260, 266, 287, 295, 313, 319, 331, 336, 340, 345, 391, 403, 478, 478, 499, 506, 519, 530, 549, 550, 581, 588, 600, 606, 625, 627, 632, 644, 660, 677, 698, 700, 704, 709, 712, 717], "ζ = 1": [79, 85, 92, 93, 106, 114, 117, 135, 137, 146, 157, 181, 220, 220, 230, 236, 238, 239, 273, 280, 282, 288, 297, 305, 319, 325, 346, 352, 377, 397, 480, 484, 494, 514, 514, 536, 538, 554, 584, 596, 608, 611, 619, 627, 643, 647, 668, 674, 687, 691, 706, 706, 712, 718]}, "(0, ζ, 0)": {"ζ = 0": [0, 0, 0, 54, 67, 95, 102, 118, 148, 156, 162, 164, 168, 182, 228, 236, 241, 246, 294, 294, 324, 328, 335, 337, 339, 339, 341, 342, 352, 360, 462, 466, 481, 490, 530, 542, 547, 550, 563, 589, 592, 606, 609, 639, 647, 658, 660, 665, 684, 698, 700, 714, 714, 715], "ζ = 1/2*": [45, 55, 82, 89, 92, 114, 115, 135, 137, 149, 153, 168, 172, 187, 225, 241, 241, 247, 285, 291, 307, 313, 316, 324, 327, 335, 342, 345, 366, 379, 471, 481, 487, 496, 525, 534, 547, 565, 574, 579, 596, 611, 614, 633, 645, 653, 666, 667, 684, 699, 702, 710, 712, 718], "ζ = 1": [79, 85, 92, 93, 106, 114, 117, 135, 137, 146, 157, 181, 220, 220, 230, 236, 238, 239, 273, 280, 282, 288, 297, 305, 319, 325, 346, 352, 377, 397, 480, 484, 494, 514, 514, 536, 538, 554, 584, 596, 608, 611, 619, 627, 643, 647, 668, 674, 687, 691, 706, 706, 712, 718]}, "(0, 0, ζ)": {"ζ = 0": [0, 0, 0, 54, 67, 97, 100, 118, 144, 156, 164, 167, 174, 182, 229, 236, 241, 246, 294, 295, 325, 325, 328, 335, 338, 339, 341, 342, 342, 352, 462, 466, 477, 482, 530, 542, 542, 547, 563, 589, 590, 592, 606, 609, 658, 660, 665, 670, 684, 698, 700, 703, 715, 715], "ζ = 1/4*": [16, 19, 37, 48, 61, 99, 100, 110, 149, 157, 163, 164, 176, 182, 230, 236, 241, 244, 294, 295, 325, 325, 329, 334, 339, 339, 342, 342, 342, 350, 462, 465, 479, 481, 532, 540, 542, 546, 566, 585, 589, 592, 607, 609, 660, 661, 665, 669, 686, 698, 699, 700, 715, 715], "ζ = 1/2": [33, 33, 39, 39, 78, 78, 105, 105, 157, 157, 160, 160, 180, 180, 234, 234, 242, 242, 295, 295, 325, 325, 332, 332, 339, 339, 342, 342, 346, 346, 463, 463, 480, 480, 537, 537, 544, 544, 575, 575, 590, 590, 608, 608, 662, 662, 665, 665, 693, 693, 699, 699, 715, 715]}}, "density_of_states": {"bin_width_cm-1": 40, "percent_of_modes": [0, 2, 9, 8, 5, 5, 5, 8, 8, 3, 0, 3, 5, 6, 5, 7, 7, 11, 0]}, "mean_frequency_cm-1": 393, "mean_frequency_by_element_cm-1": {"Ag": 136, "Ge": 270, "Te": 249, "O": 480}, "debye_temperature_of_the_mean_frequency_K": 753, "widest_gap_cm-1": 54, "branch_groups": [{"branches": 18, "range_cm-1": [0, 253], "kinetic_energy_percent": {"Ag": 32, "O": 31, "Te": 21, "Ge": 16}}, {"branches": 12, "range_cm-1": [259, 408], "kinetic_energy_percent": {"O": 69, "Ge": 19, "Te": 10}}, {"branches": 18, "range_cm-1": [462, 677], "kinetic_energy_percent": {"O": 92}}, {"branches": 6, "range_cm-1": [684, 722], "kinetic_energy_percent": {"O": 95}}], "zero_point_energy_meV_per_atom": 73.0, "vibrational_free_energy_meV_per_atom": {"50 K": 73, "100 K": 71, "200 K": 63, "298 K": 48, "600 K": -33, "1000 K": -195}, "vibrational_entropy_J_per_K_mol_atoms": {"50 K": 1.2, "100 K": 4.5, "200 K": 11.6, "298 K": 18.0, "600 K": 32.5, "1000 K": 44.6}, "isochoric_heat_capacity_J_per_K_mol_atoms": {"50 K": 2.7, "100 K": 7.0, "200 K": 13.9, "298 K": 18.1, "600 K": 22.8, "1000 K": 24.1}, "isochoric_specific_heat_at_298_K_J_per_g_K": 0.404, "mean_on_site_force_constant_N_per_m": {"Ag": 144, "Ge": 404, "Te": 707, "O": 248}, "rms_displacement_along_one_axis_at_298_K_Å": {"Ag": 0.079, "Ge": 0.069, "Te": 0.065, "O": 0.083}, "rms_displacement_along_one_axis_at_0_K_Å": {"Ag": 0.037, "Ge": 0.035, "Te": 0.029, "O": 0.054}, "rms_displacement_by_axis_at_298_K_Å": {"Ag": {"a": 0.077, "b": 0.085, "c": 0.077}, "Ge": {"a": 0.064, "b": 0.063, "c": 0.08}, "Te": {"a": 0.061, "b": 0.058, "c": 0.074}, "O": {"a": 0.08, "b": 0.079, "c": 0.088}}}, "structure": {"cell": {"a": 5.027, "b": 8.854, "c": 9.692, "beta": 93.04}, "sites": [["Ag", "4a", 0, 0, 0], ["Ge", "4e", 0, 0.3635, 0.25], ["Te", "4e", 0, 0.6972, 0.25], ["O", "8f", 0.1408, 0.4734, 0.8577], ["O", "8f", 0.1939, 0.2201, 0.3556], ["O", "8f", 0.1968, 0.154, 0.8622]], "relaxed_in": "r²SCAN", "starting_structure": "a calculated one from the Alexandria database"}, "ground_state": {"method": "r²SCAN", "program": "dft", "energy_above_hull_meV_per_atom": 7, "magnetic_order": "antiferromagnetic", "kind_of_order_is_decided_in_this_method": false}, "notes_on_the_results": {"notes": ["The zone's boundary is listed only where a wave doubles the cell. The softest mode there has 37% of its kinetic energy on Te, 26% on O, 19% on Ge and 18% on Ag.", "The forces are those of its calculated antiferromagnetic order at 0 K.", "The remaining notes are on the crystal's structure and ground state.", "The crystal's relaxation began in space group P-31c with 18 atoms in the primitive cell, and didn't keep that symmetry.", "The magnetic order is undecided, since the states that were compared may fill their orbitals differently.", "Against the structure on which the magnetic orders were first compared, the lowest one's relaxation strains the crystal by up to 2.9% and shifts atoms by up to 0.30 Å.", "Without a U, the gap in r²SCAN of a compound with moments on an open d shell can be several times too narrow."]}, "run_times": {"this_property": ["r²SCAN single point, 134 runs (spin-polarised): from 33 s (36 atoms, 128 k-points) to 3.7 min (72 atoms, 64 k-points) on 16 vCPUs, summing to 3.8 h.", "PBEsol+U single point, 2 runs (36 atoms, 24 k-points, spin-polarised): 23 to 25 s each on 4 vCPUs (AMD EPYC).", "PBEsol+U single point, 2 runs (36 atoms, spin-polarised): 20 s (90 k-points) and 32 s (128 k-points) on 16 vCPUs (AMD EPYC).", "PBEsol+U search for the lowest filling of the orbitals (36 atoms, 6 k-points, spin-polarised, light settings): 19 s on 4 vCPUs (AMD EPYC).", "PBEsol+U relaxation (36 atoms, 54 k-points, spin-polarised, 7 steps): 32 s on 16 vCPUs (AMD EPYC).", "PBEsol+U single point with band energies, 2 runs (36 atoms, 90 k-points, spin-polarised): 43 s (bands at 46 k-points) and 69 s (bands at 121 k-points) on 16 vCPUs (AMD EPYC).", "PBEsol+U DFPT permittivity and Born charges with their ground state (36 atoms, 54 k-points, further k-points of its own for the field's response, spin-polarised): 2.5 min on 16 vCPUs (AMD EPYC).", "phonopy, phonon spectrum and thermal properties from given force constants (18 atoms): 11 s on 4 vCPUs (AMD EPYC).", "phonopy, phonon density of states from given force constants (18 atoms): 6 s on 4 vCPUs (AMD EPYC).", "phonopy, phonon dispersion from given force constants (18 atoms): 2 s on 4 vCPUs (AMD EPYC).", "Together these used 62 vCPU-hours."]}}